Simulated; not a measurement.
{"formula": "TiCo", "space_group": "Pm-3m", "property": "magnetocrystalline anisotropy and orbital moments", "method": {"name": "r²SCAN with spin–orbit coupling, by second variation with a local stand-in for r²SCAN's exchange–correlation kernel in the spins' response", "program": "dft", "known_error": "We haven't tested its orbital moments against measurements."}, "notes": ["Orbital moments are means over a site's atoms, within atomic spheres, in second variation, and positive where parallel to the atom's spin.", "The finest k-mesh has 1,372 points, with 29 empty bands and a smearing of 0.1 eV.", "The remaining notes are on the crystal's structure and ground state.", "r²SCAN can give a metal moments that are too large, or that the real one lacks, and can choose the wrong order."], "structure": {"cell": {"a": 2.988}, "sites": [["Ti", "1a", 0, 0, 0], ["Co", "1b", 0.5, 0.5, 0.5]], "relaxed_in": "r²SCAN", "starting_structure": "a calculated one from the Materials Project"}, "values": {"anisotropy_constant_MJ_per_m3": null, "spin_magnetisation_T": 0.39, "orbital_moments_μB": {"spins along a": {"Ti": -0.01, "Co": 0.039}}}, "ground_state": {"method": "r²SCAN", "program": "dft", "energy_above_hull_meV_per_atom": 0, "magnetic_order": "ferromagnetic"}, "notes_on_the_results": {"notes": ["Spin–orbit coupling is added to the collinear state by second variation. In r²SCAN the spin moments within atomic spheres are Ti −0.28, Co 1.41 μB.", "The crystal and its order are cubic, so to second order in the coupling no direction is favoured. The fourth-order constant that is left isn't calculated. In a metal it is usually some hundredths of a MJ/m³, but can be much more where an atom has a large orbital moment."]}, "run_times": {"this_property": ["r²SCAN single point with force-theorem magnetic anisotropy (2 atoms, 1,372 k-points, spin-polarised): 8 s on 4 vCPUs (AMD EPYC)."]}}